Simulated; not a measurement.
{"formula": "EuTc(PO4)2", "space_group": "C2/m", "property": "Bader charges", "method": {"name": "r²SCAN, with Bader's analysis of the density", "program": "our DFT code", "known_error": "In our tests on over 100 crystals, our DFT code's and VASP's mean charges of an element differed by 0.01 e in the median, and by about 0.3 e at most, in perchlorates, where our DFT code's match a calculation with all the electrons."}, "notes": ["Sites are numbered by element in the order of the structure's list, and are given only where an element's atoms differ by 0.05 e or more.", "A Bader charge is not an oxidation state: in a salt it's usually smaller, and in an alloy it also counts how the atoms share the space.", "Our own script averages the atoms' charges, and gives any maximum of the density on a bond between two like atoms of a non-metal or metalloid to those atoms.", "Electrons between the atoms, as in an electride, count as an atom's unless the density has a maximum there.", "The remaining notes are on the crystal's structure and ground state.", "r²SCAN can make the volume of a compound of divalent Eu 5% too small.", "r²SCAN can give a metal moments that are too large, or that the real one lacks, and can choose the wrong order."], "caution": "The crystal's structure or ground state is in some doubt; see the notes after the results.", "structure": {"cell": {"a": 8.013, "b": 5.269, "c": 7.254, "beta": 93.06}, "sites": [["Eu", "2a", 0, 0, 0], ["Tc", "2c", 0, 0, 0.5], ["P", "4i", 0.3677, 0, 0.7209], ["O", "4i", 0.2438, 0, 0.5542], ["O", "4i", 0.2967, 0, 0.91], ["O", "8j", 0.0205, 0.2587, 0.2925]], "relaxed_in": "r²SCAN", "starting_structure": "a calculated one from the Open Quantum Materials Database"}, "values": {"mean_charges_e": {"Eu": 1.93, "Tc": 2.15, "P": 3.88, "O": -1.48}, "charges_of_unlike_sites_e": {"O1": -1.44, "O2": -1.56, "O3": -1.46}, "mean_basin_volumes_Å3": {"Eu": 17.9, "Tc": 10.9, "P": 2.8, "O": 14.7}}, "ground_state": {"method": "r²SCAN", "program": "our DFT code", "energy_above_hull_meV_per_atom": 0, "magnetic_order": "ferrimagnetic", "kind_of_order_is_decided_in_this_method": false}, "notes_on_the_results": {"notes": ["The remaining notes are on the crystal's structure and ground state.", "The magnetic order is undecided, since the lowest states are too close to rank with confidence.", "r²SCAN puts europium's filled 4f states too high, which often closes a gap, and then makes its magnetic order unreliable. In that functional the crystal's electrons nearly fill whole bands, so the real one may well be a semiconductor."]}, "run_times": {"this_property": ["Our DFT code, r²SCAN single point with Bader charges (12 atoms, 576 k-points, spin-polarised): 76 s on 16 vCPUs (Intel Xeon)."]}}